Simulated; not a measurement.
{"formula": "C10H2Ag4O8", "space_group": "P2_1/c", "property": "band gap under pressure", "method": {"name": "r²SCAN+rVV10, from cells of slightly less and more volume with the shape and atoms relaxed, at 0 K", "program": "dft", "known_error": "In our tests of r²SCAN on nine mostly stiff crystals without moments, the gap's dE/d ln V was on average 1.0 eV from the measured one and its dE/dP 7 meV per GPa, though a soft crystal's error per GPa can be many times that."}, "notes": ["The remaining notes are on the crystal's structure and ground state.", "r²SCAN+rVV10 puts Cu's and Ag's filled d levels too high, so such a compound's gap is typically 0.8 to 1.5 eV too narrow, and can close."], "caution": "Some of these results are doubtful; see the notes after them.", "structure": {"cell": {"a": 8.353, "b": 6.134, "c": 10.649, "beta": 87.43}, "sites": [["Ag", "4e", 0.0797, 0.0484, 0.2115], ["Ag", "4e", 0.1472, 0.6669, 0.0651], ["H", "4e", 0.379, 0.1948, 0.6247], ["C", "4e", 0.193, 0.1689, 0.9377], ["C", "4e", 0.3248, 0.6994, 0.3007], ["C", "4e", 0.3504, 0.0798, 0.9721], ["C", "4e", 0.4196, 0.5905, 0.3998], ["C", "4e", 0.4308, 0.1692, 0.0719], ["O", "4e", 0.1011, 0.2407, 0.5215], ["O", "4e", 0.1571, 0.1479, 0.8247], ["O", "4e", 0.2158, 0.6724, 0.8432], ["O", "4e", 0.357, 0.66, 0.1872]], "relaxed_in": "r²SCAN+rVV10", "starting_structure": "a measured one from the Crystallography Open Database"}, "values": {"gap_slope_with_pressure_meV_per_GPa": -67.4, "gap_slope_with_log_volume_eV": 1.76, "least_direct_gap_slope_with_log_volume_eV": 0.35, "hydrostatic_bulk_modulus_GPa": 26.1}, "ground_state": {"method": "r²SCAN+rVV10", "program": "dft", "energy_above_hull_meV_per_atom": 231, "band_gap_eV": 2.28, "magnetic_order": "none"}, "notes_on_the_results": {"notes": ["With 2% less and more volume (steps of 0.02 in ln V), and the shape and atoms relaxed, the pressure changes by +0.55 and −0.49 GPa, which is a bulk modulus of 26.1 GPa. Each 1% of volume changes a by 0.37%, b by 0.44% and c by 0.15%, and the angles too.", "The r²SCAN+rVV10 gap changes by −34 meV when squeezed and by +37 meV when stretched, so dE/d ln V is 1.76 eV and dE/dP is −67.4 meV per GPa.", "The least direct gap changes by −5 meV when squeezed and by +9 meV when stretched, so its dE/d ln V is 0.35 eV and its dE/dP is −13.4 meV per GPa. The two sides differ, so that slope is rough.", "A slope of under 1 eV in the volume is within the method's error, so even its sign is unsure.", "The remaining notes are on the crystal's structure and ground state.", "Its volume ends 5% smaller than in the measured structure from which it began."]}, "run_times": {"this_property": ["r²SCAN+rVV10 relaxation in a fixed cell, 9 runs (48 atoms, 72 k-points): from 70 s (6 steps) to 2.3 min (8 steps) on 16 vCPUs (Intel Xeon), summing to 14 min.", "r²SCAN+rVV10 single point with band energies, 3 runs (48 atoms, 18 k-points): from 17 s (bands at 40 k-points) to 32 s (bands at 38 k-points) on 16 vCPUs (Intel Xeon), summing to 78 s.", "Together these used 4.1 vCPU-hours."]}}